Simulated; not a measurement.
{"formula": "RbNaMoO4", "space_group": "P2_1/m", "property": "relaxed structure and formation energy", "method": {"name": "r²SCAN", "program": "dft", "known_error": "On oxides and halides in our tests, it missed measured formation enthalpies by 0.07 eV per atom and volumes by 1% on average. Its competing phases and elements may have used any of our builds. Put on one zero, their energies agreed within 0.13 meV per atom in nine of ten, but about one magnetic run in fifty ended in another state."}, "notes": ["A learned potential took the relaxation's first steps, and DFT finished it. No distortion of lower symmetry was looked for, except any that an order of spins or orbitals brings, so the crystal may be unstable against one.", "The hull is built from a list of measured and predicted phases of these elements, in the same method. Most of those were relaxed by a learned potential and then loosely by DFT, which in a few left the potential's cell as it was.", "In our tests the cohesive energies of 22 transition metals missed by 0.4 eV per atom on average, and a compound carries its elements' errors in proportion.", "A label such as O1 counts that element's sites, in the structure's order.", "The formation energy is relative to bcc Rb, bcc Na, bcc Mo and O₂ molecules.", "Our list of phases has no other structure of this formula, so none was compared.", "In a wide-gap oxide of Ti, V, Nb, Ta, Mo or W, the gap in r²SCAN is typically 0 to 15% below the measured edge of absorption, by our tests."], "values": {"formation_energy_eV_per_atom": -2.202, "energy_above_hull_meV_per_atom": 57, "cohesive_energy_eV_per_atom": 4.89, "band_gap_eV": 4.94, "gap_is_direct": true, "least_direct_gap_eV": 4.94, "density_g_per_cm3": 3.35, "volume_Å3_per_atom": 19.0, "magnetic_order": "none", "dimensions_of_bonding": 3, "is_polar": false, "nearest_neighbours_Å": {"Mo–O": 1.76, "Na–O": 2.34, "Rb–O": 2.77}, "neighbours": {"Rb": "8 O at 2.77 to 3.29 Å", "Na": "6 O at 2.34 to 2.70 Å [distorted NaO₆ trigonal prism]", "Mo": "4 O (1 at 1.76 and 3 at 1.77 Å) [MoO₄ tetrahedron, angles 104 to 111°]", "O1": "1 Mo at 1.77 Å, 1 Na at 2.62 Å and 3 Rb (1 at 2.81 and 2 at 3.29 Å)", "O2": "1 Mo at 1.76 Å, 1 Na at 2.49 Å and 1 Rb at 2.77 Å", "O3": "1 Mo at 1.77 Å, 2 Na at 2.34 and 2.70 Å and 2 Rb at 3.00 and 3.23 Å"}, "shortest_distances_of_other_pairs_Å": {"Na–Mo": 3.16, "Rb–Na": 3.71, "Rb–Mo": 3.74, "Na–Na": 3.81}, "lowest_mixture_of_other_formulas": [{"formula": "Rb3NaMo2O8", "space_group": "P-3m1", "share_of_atoms": 0.667, "formation_energy_eV_per_atom": -2.269, "structure_is_from": "the Materials Project"}, {"formula": "Na2MoO4", "space_group": "Fd-3m", "share_of_atoms": 0.333, "formation_energy_eV_per_atom": -2.239, "structure_is_from": "the Materials Project"}], "energy_above_that_mixture_meV_per_atom": 57}, "structure": {"cell": {"a": 6.077, "b": 6.172, "c": 7.407, "beta": 106.78}, "sites": [["Rb", "2e", 0.2222, 0.25, 0.4451], ["Na", "2e", 0.3092, 0.25, 0.9691], ["Mo", "2e", 0.7659, 0.25, 0.8419], ["O", "2e", 0.9349, 0.25, 0.6828], ["O", "2e", 0.9541, 0.25, 0.0722], ["O", "4f", 0.4212, 0.5231, 0.1954]], "relaxed_in": "r²SCAN", "before_relaxation": {"source": "a calculated one from the Alexandria database", "space_group": "P2_1/m", "cell": {"a": 6.206, "b": 6.403, "c": 7.491, "beta": 106.57}, "sites": [["Rb", "2e", 0.22, 0.25, 0.4439], ["Na", "2e", 0.3151, 0.25, 0.9792], ["Mo", "2e", 0.7703, 0.25, 0.8407], ["O", "2e", 0.9393, 0.25, 0.6813], ["O", "2e", 0.9561, 0.25, 0.072], ["O", "4f", 0.4153, 0.5266, 0.1961]]}}, "notes_on_the_results": {"notes": ["Through its 6 O, Na shares edges with 2 Na and 2 Mo, and corners with 2 Mo. Through its 4 O, Mo shares edges with 2 Na, and corners with 2 Na. That count leaves out Rb.", "No moments survive from a start with parallel spins.", "The band gap is direct, at Γ. The valence bands are as high at a point near k = (0.2, 0, 0), to within 0.01 eV. Here k is in the reciprocal axes of the conventional cell."]}, "run_times": {"relaxation_and_ground_state": ["The learned potential PET-MAD, first guess at the structure, which DFT may not use (14 atoms): 10 s on 4 vCPUs (AMD EPYC).", "r²SCAN single point, 2 runs (14 atoms): 23 s (36 k-points, spin-polarised) and 30 s (150 k-points) on 4 vCPUs (Intel Xeon).", "r²SCAN relaxation (14 atoms, 36 k-points, 5 steps): 8 s on 16 vCPUs (Intel Xeon).", "r²SCAN single point with band energies (14 atoms, 36 k-points, bands at 100 k-points): 9 s on 16 vCPUs (Intel Xeon).", "r²SCAN single point with band energies (14 atoms, 36 k-points, bands at 15 k-points): 17 s on 4 vCPUs (Intel Xeon).", "Together these used 9.9 vCPU-minutes."]}}